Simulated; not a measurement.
{"material": "amorphous Hf₀.₆Si₀.₄O₂ on 4H-SiC", "family": "amorphous insulators on GaN and silicon carbide", "design": {"channel": "4H-SiC", "host": "Hf", "guest": "Si", "share": 0.4, "nitrogen": 0}, "what": "one periodic stack of amorphous Hf₀.₆Si₀.₄O₂ and 4H-SiC(0001), with two interfaces", "formula": "Hf20C120H24O78Si133", "method": "Quenched from the melt with the learned potential PET-MAD, and partly relaxed in r²SCAN with the channel's inner planes held. The barriers use this stack's line-up, HSE06 edges for the channel, and dielectric-dependent PBE0 edges for the vibrating glass. The channel is two mirrored halves, whose backs are capped with hydrogen and face each other across a gap.", "check_against_measurements": {"summary": "Barriers for holes were compared with 18 photoemission values from three groups, mostly of simple oxides on GaN. A change of insulator within one group's values was 0.63 eV off, against 1.03 eV for predicting no change, but among the metal oxides alone it was hardly better than predicting no change. Barriers for electrons failed the same check (1.6 eV off, no better than no change), and oxynitrides, the interface's own dipole and the other properties are unchecked.", "properties": {"barrier for holes": {"bar": "missed, with an error in a change of 0.63 eV, where 0.5 was allowed and predicting no change gives 1.03", "least_change_taken_as_resolved": "0.65 eV"}}, "failed": {"barrier for electrons": "an error in a change of 1.63 eV, against a bar of 0.50 and 1.60 for predicting no change"}}, "caveats": ["The hybrid's gaps of these glasses can miss those of real films by about 2 eV either way. Silica's is 9.9 eV against a measured 8.9 (Afanas'ev and Stesmans, 2000), and MgO's barriers on GaN are 2.3 eV for holes and 0.1 for electrons, against a measured 1.2 and 2.8 (Supardan and colleagues, 2019)."], "caution": "Some of these results are doubtful; see the notes after them.", "against_photoemission": "This very pair wasn't compared. In the check's HfO₂ on 4H-SiC, the insulator's conduction edge over the channel's valence edge is 0.23 eV above one group's measured value, and the barrier for holes is 0.57 eV above one group's measured value. This design may miss by another amount.", "quench_ps": 13.8, "barriers_ev": {"electrons": 1.819, "holes": 2.417}, "r2scan_gap_at_one_k_point_ev": 1.723, "largest_force_left_ev_angstrom": 0.103, "structure_from_learned_potential": {"lattice_angstrom": [[9.228, 5.328, 0.0], [-9.228, 5.328, 0.0], [0.0, 0.0, 45.284]], "sites_fractional": [["Si", 0.0008, 0.5008, 0.6065], ["Si", 0.1641, 0.8347, 0.6036], ["Si", 0.9986, 0.0036, 0.6042], ["Si", 0.1642, 0.3337, 0.6065], ["Si", 0.3301, 0.6714, 0.6064], ["Si", 0.3297, 0.166, 0.6046], ["Si", 0.4994, 0.5013, 0.605], ["Si", 0.6631, 0.8324, 0.6041], ["Si", 0.4938, 0.9984, 0.6058], ["Si", 0.6641, 0.3344, 0.6059], ["Si", 0.8333, 0.6697, 0.6052], ["Si", 0.8319, 0.1715, 0.6052], ["C", 0.1642, 0.667, 0.591], ["C", 0.3316, 0.0011, 0.5905], ["C", 0.1649, 0.1695, 0.5909], ["C", 0.331, 0.5027, 0.5934], ["C", 0.4969, 0.8339, 0.5914], ["C", 0.4977, 0.3335, 0.5913], ["C", 0.6658, 0.6673, 0.5908], ["C", 0.831, 0.0025, 0.5912], ["C", 0.6624, 0.1664, 0.5926], ["C", 0.8334, 0.5011, 0.5921], ["C", 0.9982, 0.8361, 0.5914], ["C", 0.9997, 0.3347, 0.5916], ["Si", 0.1662, 0.6663, 0.5496], ["Si", 0.3334, 0.0003, 0.5493], ["Si", 0.1663, 0.1675, 0.5495], ["Si", 0.3326, 0.5006, 0.5503], ["Si", 0.499, 0.8333, 0.5497], ["Si", 0.4998, 0.3334, 0.5497], ["Si", 0.6665, 0.6665, 0.5494], ["Si", 0.833, 0.0007, 0.5495], ["Si", 0.6656, 0.1664, 0.5501], ["Si", 0.8335, 0.5001, 0.5501], ["Si", 0.9995, 0.8337, 0.5494], ["Si", 0.0001, 0.3335, 0.5498], ["C", 0.1667, 0.5, 0.5358], ["C", 0.3333, 0.8333, 0.5358], ["C", 0.1667, 1.0, 0.5358], ["C", 0.3333, 0.3333, 0.5358], ["C", 0.5, 0.6667, 0.5358], ["C", 0.5, 0.1667, 0.5358], ["C", 0.6667, 0.5, 0.5358], ["C", 0.8333, 0.8333, 0.5358], ["C", 0.6667, 1.0, 0.5358], ["C", 0.8333, 0.3333, 0.5358], ["C", 0.0, 0.6667, 0.5358], ["C", 0.0, 0.1667, 0.5358], ["Si", 0.1667, 0.5, 0.494], ["Si", 0.3333, 0.8333, 0.494], ["Si", 0.1667, 1.0, 0.494], ["Si", 0.3333, 0.3333, 0.494], ["Si", 0.5, 0.6667, 0.494], ["Si", 0.5, 0.1667, 0.494], ["Si", 0.6667, 0.5, 0.494], ["Si", 0.8333, 0.8333, 0.494], ["Si", 0.6667, 1.0, 0.494], ["Si", 0.8333, 0.3333, 0.494], ["Si", 0.0, 0.6667, 0.494], ["Si", 0.0, 0.1667, 0.494], ["C", 0.1667, 0.6667, 0.48], ["C", 0.3333, 0.0, 0.48], ["C", 0.1667, 0.1667, 0.48], ["C", 0.3333, 0.5, 0.48], ["C", 0.5, 0.8333, 0.48], ["C", 0.5, 0.3333, 0.48], ["C", 0.6667, 0.6667, 0.48], ["C", 0.8333, 0.0, 0.48], ["C", 0.6667, 0.1667, 0.48], ["C", 0.8333, 0.5, 0.48], ["C", 0.0, 0.8333, 0.48], ["C", 0.0, 0.3333, 0.48], ["Si", 0.1667, 0.6667, 0.4383], ["Si", 0.3333, 0.0, 0.4383], ["Si", 0.1667, 0.1667, 0.4383], ["Si", 0.3333, 0.5, 0.4383], ["Si", 0.5, 0.8333, 0.4383], ["Si", 0.5, 0.3333, 0.4383], ["Si", 0.6667, 0.6667, 0.4383], ["Si", 0.8333, 0.0, 0.4383], ["Si", 0.6667, 0.1667, 0.4383], ["Si", 0.8333, 0.5, 0.4383], ["Si", 0.0, 0.8333, 0.4383], ["Si", 0.0, 0.3333, 0.4383], ["C", 1.0, 0.5, 0.4246], ["C", 0.1667, 0.8333, 0.4246], ["C", 0.0, 0.0, 0.4246], ["C", 0.1667, 0.3333, 0.4246], ["C", 0.3333, 0.6667, 0.4246], ["C", 0.3333, 0.1667, 0.4246], ["C", 0.5, 0.5, 0.4246], ["C", 0.6667, 0.8333, 0.4246], ["C", 0.5, 1.0, 0.4246], ["C", 0.6667, 0.3333, 0.4246], ["C", 0.8333, 0.6667, 0.4246], ["C", 0.8333, 0.1667, 0.4246], ["Si", 1.0, 0.5, 0.3828], ["Si", 0.1667, 0.8333, 0.3828], ["Si", 0.0, 0.0, 0.3828], ["Si", 0.1667, 0.3333, 0.3828], ["Si", 0.3333, 0.6667, 0.3828], ["Si", 0.3333, 0.1667, 0.3828], ["Si", 0.5, 0.5, 0.3828], ["Si", 0.6667, 0.8333, 0.3828], ["Si", 0.5, 1.0, 0.3828], ["Si", 0.6667, 0.3333, 0.3828], ["Si", 0.8333, 0.6667, 0.3828], ["Si", 0.8333, 0.1667, 0.3828], ["C", 0.1667, 0.6667, 0.3688], ["C", 0.3333, 0.0, 0.3688], ["C", 0.1667, 0.1667, 0.3688], ["C", 0.3333, 0.5, 0.3688], ["C", 0.5, 0.8333, 0.3688], ["C", 0.5, 0.3333, 0.3688], ["C", 0.6667, 0.6667, 0.3688], ["C", 0.8333, 0.0, 0.3688], ["C", 0.6667, 0.1667, 0.3688], ["C", 0.8333, 0.5, 0.3688], ["C", 0.0, 0.8333, 0.3688], ["C", 0.0, 0.3333, 0.3688], ["H", 0.1667, 0.6667, 0.3452], ["H", 0.3333, 0.0, 0.3452], ["H", 0.1667, 0.1667, 0.3452], ["H", 0.3333, 0.5, 0.3452], ["H", 0.5, 0.8333, 0.3452], ["H", 0.5, 0.3333, 0.3452], ["H", 0.6667, 0.6667, 0.3452], ["H", 0.8333, 0.0, 0.3452], ["H", 0.6667, 0.1667, 0.3452], ["H", 0.8333, 0.5, 0.3452], ["H", 0.0, 0.8333, 0.3452], ["H", 0.0, 0.3333, 0.3452], ["Si", 0.9989, 0.5041, 0.9976], ["Si", 0.1663, 0.8382, 0.0011], ["Si", 0.9946, 0.9965, 0.9991], ["Si", 0.1626, 0.3287, 0.9989], ["Si", 0.3333, 0.6665, 0.0067], ["Si", 0.3277, 0.1647, 0.0019], ["Si", 0.5007, 0.4932, 0.9994], ["Si", 0.6708, 0.8287, 0.9986], ["Si", 0.494, 0.0031, 0.9977], ["Si", 0.6689, 0.3386, 0.0009], ["Si", 0.8347, 0.6655, 0.0018], ["Si", 0.8307, 0.1667, 0.9985], ["C", 0.1669, 0.6684, 0.0134], ["C", 0.3321, 0.9998, 0.0151], ["C", 0.1601, 0.164, 0.0142], ["C", 0.3333, 0.4979, 0.0124], ["C", 0.5025, 0.8353, 0.0112], ["C", 0.4981, 0.3306, 0.0149], ["C", 0.664, 0.6621, 0.0139], ["C", 0.8303, 0.9992, 0.0133], ["C", 0.6641, 0.1664, 0.0124], ["C", 0.8361, 0.5005, 0.015], ["C", 0.9994, 0.8346, 0.0148], ["C", 0.9988, 0.3356, 0.012], ["Si", 0.1659, 0.6667, 0.0561], ["Si", 0.3334, 0.0004, 0.056], ["Si", 0.1644, 0.1655, 0.0556], ["Si", 0.3334, 0.4989, 0.0558], ["Si", 0.5013, 0.8347, 0.0554], ["Si", 0.5002, 0.3331, 0.056], ["Si", 0.6663, 0.6657, 0.0555], ["Si", 0.8332, 0.0001, 0.0551], ["Si", 0.666, 0.1667, 0.0549], ["Si", 0.834, 0.4997, 0.0559], ["Si", 0.0002, 0.8344, 0.0559], ["Si", 0.999, 0.3333, 0.0546], ["C", 0.1667, 0.5, 0.0694], ["C", 0.3333, 0.8333, 0.0694], ["C", 0.1667, 1.0, 0.0694], ["C", 0.3333, 0.3333, 0.0694], ["C", 0.5, 0.6667, 0.0694], ["C", 0.5, 0.1667, 0.0694], ["C", 0.6667, 0.5, 0.0694], ["C", 0.8333, 0.8333, 0.0694], ["C", 0.6667, 1.0, 0.0694], ["C", 0.8333, 0.3333, 0.0694], ["C", 0.0, 0.6667, 0.0694], ["C", 0.0, 0.1667, 0.0694], ["Si", 0.1667, 0.5, 0.1112], ["Si", 0.3333, 0.8333, 0.1112], ["Si", 0.1667, 1.0, 0.1112], ["Si", 0.3333, 0.3333, 0.1112], ["Si", 0.5, 0.6667, 0.1112], ["Si", 0.5, 0.1667, 0.1112], ["Si", 0.6667, 0.5, 0.1112], ["Si", 0.8333, 0.8333, 0.1112], ["Si", 0.6667, 1.0, 0.1112], ["Si", 0.8333, 0.3333, 0.1112], ["Si", 0.0, 0.6667, 0.1112], ["Si", 0.0, 0.1667, 0.1112], ["C", 0.1667, 0.6667, 0.1251], ["C", 0.3333, 0.0, 0.1251], ["C", 0.1667, 0.1667, 0.1251], ["C", 0.3333, 0.5, 0.1251], ["C", 0.5, 0.8333, 0.1251], ["C", 0.5, 0.3333, 0.1251], ["C", 0.6667, 0.6667, 0.1251], ["C", 0.8333, 0.0, 0.1251], ["C", 0.6667, 0.1667, 0.1251], ["C", 0.8333, 0.5, 0.1251], ["C", 0.0, 0.8333, 0.1251], ["C", 0.0, 0.3333, 0.1251], ["Si", 0.1667, 0.6667, 0.1668], ["Si", 0.3333, 0.0, 0.1668], ["Si", 0.1667, 0.1667, 0.1668], ["Si", 0.3333, 0.5, 0.1668], ["Si", 0.5, 0.8333, 0.1668], ["Si", 0.5, 0.3333, 0.1668], ["Si", 0.6667, 0.6667, 0.1668], ["Si", 0.8333, 0.0, 0.1668], ["Si", 0.6667, 0.1667, 0.1668], ["Si", 0.8333, 0.5, 0.1668], ["Si", 0.0, 0.8333, 0.1668], ["Si", 0.0, 0.3333, 0.1668], ["C", 1.0, 0.5, 0.1806], ["C", 0.1667, 0.8333, 0.1806], ["C", 0.0, 0.0, 0.1806], ["C", 0.1667, 0.3333, 0.1806], ["C", 0.3333, 0.6667, 0.1806], ["C", 0.3333, 0.1667, 0.1806], ["C", 0.5, 0.5, 0.1806], ["C", 0.6667, 0.8333, 0.1806], ["C", 0.5, 1.0, 0.1806], ["C", 0.6667, 0.3333, 0.1806], ["C", 0.8333, 0.6667, 0.1806], ["C", 0.8333, 0.1667, 0.1806], ["Si", 1.0, 0.5, 0.2224], ["Si", 0.1667, 0.8333, 0.2224], ["Si", 0.0, 0.0, 0.2224], ["Si", 0.1667, 0.3333, 0.2224], ["Si", 0.3333, 0.6667, 0.2224], ["Si", 0.3333, 0.1667, 0.2224], ["Si", 0.5, 0.5, 0.2224], ["Si", 0.6667, 0.8333, 0.2224], ["Si", 0.5, 1.0, 0.2224], ["Si", 0.6667, 0.3333, 0.2224], ["Si", 0.8333, 0.6667, 0.2224], ["Si", 0.8333, 0.1667, 0.2224], ["C", 0.1667, 0.6667, 0.2363], ["C", 0.3333, 0.0, 0.2363], ["C", 0.1667, 0.1667, 0.2363], ["C", 0.3333, 0.5, 0.2363], ["C", 0.5, 0.8333, 0.2363], ["C", 0.5, 0.3333, 0.2363], ["C", 0.6667, 0.6667, 0.2363], ["C", 0.8333, 0.0, 0.2363], ["C", 0.6667, 0.1667, 0.2363], ["C", 0.8333, 0.5, 0.2363], ["C", 0.0, 0.8333, 0.2363], ["C", 0.0, 0.3333, 0.2363], ["H", 0.1667, 0.6667, 0.26], ["H", 0.3333, 0.0, 0.26], ["H", 0.1667, 0.1667, 0.26], ["H", 0.3333, 0.5, 0.26], ["H", 0.5, 0.8333, 0.26], ["H", 0.5, 0.3333, 0.26], ["H", 0.6667, 0.6667, 0.26], ["H", 0.8333, 0.0, 0.26], ["H", 0.6667, 0.1667, 0.26], ["H", 0.8333, 0.5, 0.26], ["H", 0.0, 0.8333, 0.26], ["H", 0.0, 0.3333, 0.26], ["O", 0.9384, 0.6373, 0.71], ["O", 0.5886, 0.5044, 0.8497], ["Hf", 0.7602, 0.6138, 0.8798], ["Hf", 0.1789, 0.166, 0.6695], ["O", 0.3143, 0.1615, 0.7894], ["Hf", 0.8924, 0.9078, 0.8372], ["O", 0.1718, 0.3237, 0.9637], ["O", 0.2133, 0.3389, 0.8693], ["O", 0.1463, 0.5415, 0.8807], ["O", 0.6445, 0.3758, 0.7942], ["O", 0.3359, 0.188, 0.8491], ["Si", 0.2099, 0.994, 0.782], ["O", 0.1627, 0.5067, 0.7115], ["O", 0.8334, 0.1756, 0.6418], ["O", 0.8451, 0.2808, 0.7968], ["O", 0.8268, 0.1669, 0.9627], ["O", 0.1596, 0.3259, 0.6435], ["O", 0.5126, 0.5045, 0.641], ["O", 0.4393, 0.4907, 0.8007], ["Hf", 0.8859, 0.4866, 0.7996], ["O", 0.1487, 0.4065, 0.7715], ["O", 0.5039, 0.2475, 0.9262], ["O", 0.1623, 0.8427, 0.9105], ["O", 0.8845, 0.8431, 0.7455], ["O", 0.1589, 0.2569, 0.8144], ["Hf", 0.0408, 0.3905, 0.6767], ["O", 0.3884, 0.6206, 0.853], ["Hf", 0.1101, 0.837, 0.7115], ["Hf", 0.3039, 0.3379, 0.7738], ["Si", 0.201, 0.221, 0.8459], ["O", 0.0949, 0.1619, 0.7559], ["O", 0.2384, 0.819, 0.8508], ["O", 0.8298, 0.6705, 0.6415], ["Hf", 0.2971, 0.748, 0.8073], ["O", 0.9724, 0.9797, 0.9627], ["O", 0.8142, 0.0672, 0.7616], ["O", 0.0912, 0.5784, 0.8176], ["Hf", 0.8174, 0.0021, 0.662], ["Si", 0.1635, 0.5289, 0.7475], ["O", 0.0759, 0.0629, 0.8574], ["O", 0.9142, 0.658, 0.7777], ["O", 0.3107, 0.1558, 0.9667], ["Si", 0.2796, 0.5139, 0.8784], ["O", 0.2761, 0.8423, 0.6897], ["Hf", 0.922, 0.0317, 0.7287], ["Hf", 0.5549, 0.652, 0.8271], ["O", 0.9923, 0.2518, 0.9143], ["O", 0.867, 0.7858, 0.9176], ["Hf", 0.1864, 0.2836, 0.922], ["O", 0.8703, 0.3722, 0.6977], ["Hf", 0.0512, 0.6324, 0.8603], ["Si", 0.8297, 0.8806, 0.9405], ["O", 0.337, 0.2909, 0.6955], ["O", 0.3236, 0.6962, 0.6428], ["Si", 0.8311, 0.1486, 0.9269], ["Si", 0.4511, 0.4054, 0.7187], ["Hf", 0.6524, 0.0553, 0.7975], ["O", 0.2838, 0.9134, 0.7977], ["Si", 0.5979, 0.2905, 0.7619], ["O", 0.7209, 0.7758, 0.8603], ["Hf", 0.6707, 0.5086, 0.6629], ["O", 0.9186, 0.5772, 0.898], ["O", 0.0372, 0.929, 0.7965], ["O", 0.7662, 0.7668, 0.8026], ["O", 0.6044, 0.5075, 0.7035], ["O", 0.3762, 0.4744, 0.7384], ["O", 0.8446, 0.6717, 0.9665], ["O", 0.6877, 0.8169, 0.963], ["O", 0.7996, 0.9864, 0.9197], ["O", 0.466, 0.3061, 0.7462], ["O", 0.5755, 0.1275, 0.8273], ["Hf", 0.2046, 0.9664, 0.8739], ["O", 0.6812, 0.3707, 0.9654], ["O", 0.6623, 0.3436, 0.642], ["O", 0.9929, 0.4949, 0.7516], ["O", 0.3116, 0.1566, 0.6402], ["O", 0.4646, 0.976, 0.6421], ["O", 0.2144, 0.1122, 0.9102], ["O", 0.1635, 0.8451, 0.9649], ["O", 0.7535, 0.9469, 0.7015], ["O", 0.3283, 0.4907, 0.9109], ["O", 0.5745, 0.1309, 0.7654], ["O", 0.6336, 0.3071, 0.8744], ["O", 0.2665, 0.6803, 0.7643], ["O", 0.8444, 0.053, 0.8197], ["Hf", 0.9796, 0.2049, 0.788], ["Si", 0.8917, 0.7929, 0.7782], ["O", 0.667, 0.8371, 0.64], ["O", 0.0692, 0.9851, 0.6964], ["O", 0.0144, 0.4938, 0.6422], ["O", 0.9847, 0.7964, 0.8605], ["O", 0.4211, 0.0392, 0.8945], ["Si", 0.5745, 0.1898, 0.9001], ["Hf", 0.9901, 0.6871, 0.9362], ["Hf", 0.5477, 0.296, 0.8353], ["O", 0.498, 0.4665, 0.9635], ["O", 0.0057, 0.1877, 0.6898], ["O", 0.1854, 0.9377, 0.7484], ["O", 0.7054, 0.1706, 0.9122], ["O", 0.9957, 0.0125, 0.6409], ["Hf", 0.3162, 0.0205, 0.9371], ["O", 0.6487, 0.5171, 0.9157], ["O", 0.7322, 0.4003, 0.7416], ["O", 0.4672, 0.0002, 0.9624], ["Si", 0.5853, 0.4087, 0.9428], ["Si", 0.3146, 0.8377, 0.6555], ["Si", 0.8831, 0.4782, 0.7242], ["O", 0.1745, 0.8353, 0.6396], ["O", 0.5193, 0.8309, 0.8081], ["O", 0.8433, 0.5232, 0.8406], ["O", 0.008, 0.5383, 0.9625]]}, "structure_after_r2scan": {"lattice_angstrom": [[9.228, 5.328, 0.0], [-9.228, 5.328, 0.0], [0.0, 0.0, 45.284]], "sites_fractional": [["Si", 0.0033, 0.5, 0.6066], ["Si", 0.1663, 0.8338, 0.6037], ["Si", 0.0006, 0.0025, 0.6042], ["Si", 0.1665, 0.3327, 0.6062], ["Si", 0.332, 0.6706, 0.606], ["Si", 0.332, 0.165, 0.6041], ["Si", 0.5009, 0.5008, 0.6049], ["Si", 0.6648, 0.8324, 0.6041], ["Si", 0.4958, 0.9976, 0.6055], ["Si", 0.6658, 0.3338, 0.6056], ["Si", 0.8346, 0.6686, 0.6051], ["Si", 0.8337, 0.1708, 0.6054], ["C", 0.1656, 0.6664, 0.591], ["C", 0.3332, 0.0002, 0.5903], ["C", 0.1666, 0.1683, 0.5909], ["C", 0.3327, 0.5021, 0.5932], ["C", 0.499, 0.8334, 0.5911], ["C", 0.4993, 0.3332, 0.5911], ["C", 0.6671, 0.6671, 0.5908], ["C", 0.8329, 0.0021, 0.5913], ["C", 0.6644, 0.1659, 0.5926], ["C", 0.8354, 0.5005, 0.5922], ["C", 0.0001, 0.8352, 0.5915], ["C", 0.0012, 0.3338, 0.5917], ["Si", 0.1663, 0.6661, 0.5496], ["Si", 0.3336, 0.0, 0.5492], ["Si", 0.1664, 0.1672, 0.5495], ["Si", 0.3329, 0.5005, 0.5503], ["Si", 0.4994, 0.8331, 0.5496], ["Si", 0.5, 0.3332, 0.5497], ["Si", 0.6667, 0.6665, 0.5495], ["Si", 0.8334, 0.0007, 0.5496], ["Si", 0.6658, 0.1662, 0.5501], ["Si", 0.834, 0.5, 0.5501], ["Si", 0.9999, 0.8335, 0.5495], ["Si", 0.0003, 0.3333, 0.5499], ["C", 0.1667, 0.5, 0.5358], ["C", 0.3333, 0.8333, 0.5358], ["C", 0.1667, 1.0, 0.5358], ["C", 0.3333, 0.3333, 0.5358], ["C", 0.5, 0.6667, 0.5358], ["C", 0.5, 0.1667, 0.5358], ["C", 0.6667, 0.5, 0.5358], ["C", 0.8333, 0.8333, 0.5358], ["C", 0.6667, 1.0, 0.5358], ["C", 0.8333, 0.3333, 0.5358], ["C", 0.0, 0.6667, 0.5358], ["C", 0.0, 0.1667, 0.5358], ["Si", 0.1667, 0.5, 0.494], ["Si", 0.3333, 0.8333, 0.494], ["Si", 0.1667, 1.0, 0.494], ["Si", 0.3333, 0.3333, 0.494], ["Si", 0.5, 0.6667, 0.494], ["Si", 0.5, 0.1667, 0.494], ["Si", 0.6667, 0.5, 0.494], ["Si", 0.8333, 0.8333, 0.494], ["Si", 0.6667, 1.0, 0.494], ["Si", 0.8333, 0.3333, 0.494], ["Si", 0.0, 0.6667, 0.494], ["Si", 0.0, 0.1667, 0.494], ["C", 0.1667, 0.6667, 0.48], ["C", 0.3333, 0.0, 0.48], ["C", 0.1667, 0.1667, 0.48], ["C", 0.3333, 0.5, 0.48], ["C", 0.5, 0.8333, 0.48], ["C", 0.5, 0.3333, 0.48], ["C", 0.6667, 0.6667, 0.48], ["C", 0.8333, 0.0, 0.48], ["C", 0.6667, 0.1667, 0.48], ["C", 0.8333, 0.5, 0.48], ["C", 0.0, 0.8333, 0.48], ["C", 0.0, 0.3333, 0.48], ["Si", 0.1667, 0.6667, 0.4383], ["Si", 0.3333, 0.0, 0.4383], ["Si", 0.1667, 0.1667, 0.4383], ["Si", 0.3333, 0.5, 0.4383], ["Si", 0.5, 0.8333, 0.4383], ["Si", 0.5, 0.3333, 0.4383], ["Si", 0.6667, 0.6667, 0.4383], ["Si", 0.8333, 0.0, 0.4383], ["Si", 0.6667, 0.1667, 0.4383], ["Si", 0.8333, 0.5, 0.4383], ["Si", 0.0, 0.8333, 0.4383], ["Si", 0.0, 0.3333, 0.4383], ["C", 1.0, 0.5, 0.4246], ["C", 0.1667, 0.8333, 0.4246], ["C", 0.0, 0.0, 0.4246], ["C", 0.1667, 0.3333, 0.4246], ["C", 0.3333, 0.6667, 0.4246], ["C", 0.3333, 0.1667, 0.4246], ["C", 0.5, 0.5, 0.4246], ["C", 0.6667, 0.8333, 0.4246], ["C", 0.5, 1.0, 0.4246], ["C", 0.6667, 0.3333, 0.4246], ["C", 0.8333, 0.6667, 0.4246], ["C", 0.8333, 0.1667, 0.4246], ["Si", 1.0, 0.5, 0.3828], ["Si", 0.1667, 0.8333, 0.3828], ["Si", 0.0, 0.0, 0.3828], ["Si", 0.1667, 0.3333, 0.3828], ["Si", 0.3333, 0.6667, 0.3828], ["Si", 0.3333, 0.1667, 0.3828], ["Si", 0.5, 0.5, 0.3828], ["Si", 0.6667, 0.8333, 0.3828], ["Si", 0.5, 1.0, 0.3828], ["Si", 0.6667, 0.3333, 0.3828], ["Si", 0.8333, 0.6667, 0.3828], ["Si", 0.8333, 0.1667, 0.3828], ["C", 0.1667, 0.6667, 0.3688], ["C", 0.3333, 0.0, 0.3688], ["C", 0.1667, 0.1667, 0.3688], ["C", 0.3333, 0.5, 0.3688], ["C", 0.5, 0.8333, 0.3688], ["C", 0.5, 0.3333, 0.3688], ["C", 0.6667, 0.6667, 0.3688], ["C", 0.8333, 0.0, 0.3688], ["C", 0.6667, 0.1667, 0.3688], ["C", 0.8333, 0.5, 0.3688], ["C", 0.0, 0.8333, 0.3688], ["C", 0.0, 0.3333, 0.3688], ["H", 0.1667, 0.6667, 0.3452], ["H", 0.3333, 0.0, 0.3452], ["H", 0.1667, 0.1667, 0.3452], ["H", 0.3333, 0.5, 0.3452], ["H", 0.5, 0.8333, 0.3452], ["H", 0.5, 0.3333, 0.3452], ["H", 0.6667, 0.6667, 0.3452], ["H", 0.8333, 0.0, 0.3452], ["H", 0.6667, 0.1667, 0.3452], ["H", 0.8333, 0.5, 0.3452], ["H", 0.0, 0.8333, 0.3452], ["H", 0.0, 0.3333, 0.3452], ["Si", 0.0001, 0.503, 0.9979], ["Si", 0.1675, 0.8373, 0.0012], ["Si", 0.9961, 0.9961, 0.9992], ["Si", 0.1645, 0.3288, 0.9989], ["Si", 0.3343, 0.6662, 0.0063], ["Si", 0.3288, 0.1643, 0.0014], ["Si", 0.5026, 0.493, 0.9991], ["Si", 0.6724, 0.8284, 0.9985], ["Si", 0.4962, 0.0027, 0.9978], ["Si", 0.6703, 0.3376, 0.001], ["Si", 0.836, 0.6647, 0.0016], ["Si", 0.8326, 0.1661, 0.9985], ["C", 0.1681, 0.6678, 0.0137], ["C", 0.3335, 0.9999, 0.0149], ["C", 0.1618, 0.1638, 0.0141], ["C", 0.335, 0.498, 0.0124], ["C", 0.5039, 0.8347, 0.0111], ["C", 0.499, 0.3298, 0.0147], ["C", 0.6653, 0.6618, 0.0138], ["C", 0.8316, 0.999, 0.0133], ["C", 0.6662, 0.1662, 0.0124], ["C", 0.8368, 0.4998, 0.0152], ["C", 0.0005, 0.834, 0.0148], ["C", 0.0001, 0.3347, 0.0121], ["Si", 0.166, 0.6665, 0.0561], ["Si", 0.3335, 0.0005, 0.0558], ["Si", 0.1645, 0.1652, 0.0554], ["Si", 0.3337, 0.499, 0.0558], ["Si", 0.5014, 0.8344, 0.0554], ["Si", 0.5003, 0.3328, 0.0557], ["Si", 0.6665, 0.6654, 0.0554], ["Si", 0.8334, 0.9999, 0.055], ["Si", 0.6663, 0.1667, 0.0548], ["Si", 0.8341, 0.4995, 0.0559], ["Si", 0.0003, 0.8343, 0.0558], ["Si", 0.9992, 0.3331, 0.0545], ["C", 0.1667, 0.5, 0.0694], ["C", 0.3333, 0.8333, 0.0694], ["C", 0.1667, 1.0, 0.0694], ["C", 0.3333, 0.3333, 0.0694], ["C", 0.5, 0.6667, 0.0694], ["C", 0.5, 0.1667, 0.0694], ["C", 0.6667, 0.5, 0.0694], ["C", 0.8333, 0.8333, 0.0694], ["C", 0.6667, 1.0, 0.0694], ["C", 0.8333, 0.3333, 0.0694], ["C", 0.0, 0.6667, 0.0694], ["C", 0.0, 0.1667, 0.0694], ["Si", 0.1667, 0.5, 0.1112], ["Si", 0.3333, 0.8333, 0.1112], ["Si", 0.1667, 1.0, 0.1112], ["Si", 0.3333, 0.3333, 0.1112], ["Si", 0.5, 0.6667, 0.1112], ["Si", 0.5, 0.1667, 0.1112], ["Si", 0.6667, 0.5, 0.1112], ["Si", 0.8333, 0.8333, 0.1112], ["Si", 0.6667, 1.0, 0.1112], ["Si", 0.8333, 0.3333, 0.1112], ["Si", 0.0, 0.6667, 0.1112], ["Si", 0.0, 0.1667, 0.1112], ["C", 0.1667, 0.6667, 0.1251], ["C", 0.3333, 0.0, 0.1251], ["C", 0.1667, 0.1667, 0.1251], ["C", 0.3333, 0.5, 0.1251], ["C", 0.5, 0.8333, 0.1251], ["C", 0.5, 0.3333, 0.1251], ["C", 0.6667, 0.6667, 0.1251], ["C", 0.8333, 0.0, 0.1251], ["C", 0.6667, 0.1667, 0.1251], ["C", 0.8333, 0.5, 0.1251], ["C", 0.0, 0.8333, 0.1251], ["C", 0.0, 0.3333, 0.1251], ["Si", 0.1667, 0.6667, 0.1668], ["Si", 0.3333, 0.0, 0.1668], ["Si", 0.1667, 0.1667, 0.1668], ["Si", 0.3333, 0.5, 0.1668], ["Si", 0.5, 0.8333, 0.1668], ["Si", 0.5, 0.3333, 0.1668], ["Si", 0.6667, 0.6667, 0.1668], ["Si", 0.8333, 0.0, 0.1668], ["Si", 0.6667, 0.1667, 0.1668], ["Si", 0.8333, 0.5, 0.1668], ["Si", 0.0, 0.8333, 0.1668], ["Si", 0.0, 0.3333, 0.1668], ["C", 1.0, 0.5, 0.1806], ["C", 0.1667, 0.8333, 0.1806], ["C", 0.0, 0.0, 0.1806], ["C", 0.1667, 0.3333, 0.1806], ["C", 0.3333, 0.6667, 0.1806], ["C", 0.3333, 0.1667, 0.1806], ["C", 0.5, 0.5, 0.1806], ["C", 0.6667, 0.8333, 0.1806], ["C", 0.5, 1.0, 0.1806], ["C", 0.6667, 0.3333, 0.1806], ["C", 0.8333, 0.6667, 0.1806], ["C", 0.8333, 0.1667, 0.1806], ["Si", 1.0, 0.5, 0.2224], ["Si", 0.1667, 0.8333, 0.2224], ["Si", 0.0, 0.0, 0.2224], ["Si", 0.1667, 0.3333, 0.2224], ["Si", 0.3333, 0.6667, 0.2224], ["Si", 0.3333, 0.1667, 0.2224], ["Si", 0.5, 0.5, 0.2224], ["Si", 0.6667, 0.8333, 0.2224], ["Si", 0.5, 1.0, 0.2224], ["Si", 0.6667, 0.3333, 0.2224], ["Si", 0.8333, 0.6667, 0.2224], ["Si", 0.8333, 0.1667, 0.2224], ["C", 0.1667, 0.6667, 0.2363], ["C", 0.3333, 0.0, 0.2363], ["C", 0.1667, 0.1667, 0.2363], ["C", 0.3333, 0.5, 0.2363], ["C", 0.5, 0.8333, 0.2363], ["C", 0.5, 0.3333, 0.2363], ["C", 0.6667, 0.6667, 0.2363], ["C", 0.8333, 0.0, 0.2363], ["C", 0.6667, 0.1667, 0.2363], ["C", 0.8333, 0.5, 0.2363], ["C", 0.0, 0.8333, 0.2363], ["C", 0.0, 0.3333, 0.2363], ["H", 0.1667, 0.6667, 0.26], ["H", 0.3333, 0.0, 0.26], ["H", 0.1667, 0.1667, 0.26], ["H", 0.3333, 0.5, 0.26], ["H", 0.5, 0.8333, 0.26], ["H", 0.5, 0.3333, 0.26], ["H", 0.6667, 0.6667, 0.26], ["H", 0.8333, 0.0, 0.26], ["H", 0.6667, 0.1667, 0.26], ["H", 0.8333, 0.5, 0.26], ["H", 0.0, 0.8333, 0.26], ["H", 0.0, 0.3333, 0.26], ["O", 0.9573, 0.6348, 0.7108], ["O", 0.6028, 0.4989, 0.8487], ["Hf", 0.7697, 0.6063, 0.8791], ["Hf", 0.188, 0.1644, 0.6692], ["O", 0.3368, 0.1562, 0.7902], ["Hf", 0.9043, 0.9004, 0.837], ["O", 0.1776, 0.3263, 0.9638], ["O", 0.2158, 0.3294, 0.8689], ["O", 0.1598, 0.5373, 0.8811], ["O", 0.6586, 0.3697, 0.7938], ["O", 0.3482, 0.1837, 0.8496], ["Si", 0.2322, 0.9881, 0.7826], ["O", 0.1773, 0.5015, 0.7114], ["O", 0.8378, 0.175, 0.642], ["O", 0.8592, 0.273, 0.7963], ["O", 0.8321, 0.1657, 0.9628], ["O", 0.1648, 0.3234, 0.6432], ["O", 0.5143, 0.503, 0.6409], ["O", 0.4555, 0.4819, 0.8003], ["Hf", 0.9006, 0.4783, 0.7995], ["O", 0.1631, 0.3983, 0.7711], ["O", 0.5099, 0.2477, 0.926], ["O", 0.1697, 0.84, 0.9107], ["O", 0.9108, 0.8413, 0.7452], ["O", 0.175, 0.2497, 0.814], ["Hf", 0.0528, 0.3896, 0.6761], ["O", 0.3943, 0.6075, 0.851], ["Hf", 0.1246, 0.8363, 0.7122], ["Hf", 0.3184, 0.3288, 0.7734], ["Si", 0.2125, 0.2139, 0.8459], ["O", 0.1112, 0.1542, 0.7561], ["O", 0.2473, 0.8118, 0.8512], ["O", 0.8308, 0.6684, 0.6414], ["Hf", 0.3113, 0.7371, 0.8082], ["O", 0.9761, 0.98, 0.9628], ["O", 0.83, 0.0612, 0.7611], ["O", 0.1043, 0.5697, 0.8182], ["Hf", 0.8227, 0.0008, 0.6619], ["Si", 0.1791, 0.5224, 0.7475], ["O", 0.0876, 0.0548, 0.8568], ["O", 0.9316, 0.6514, 0.778], ["O", 0.312, 0.1557, 0.966], ["Si", 0.2894, 0.5051, 0.8775], ["O", 0.2872, 0.8403, 0.6898], ["Hf", 0.938, 0.0276, 0.728], ["Hf", 0.5687, 0.6461, 0.826], ["O", 0.0014, 0.2476, 0.9147], ["O", 0.876, 0.7869, 0.9179], ["Hf", 0.1961, 0.2798, 0.9227], ["O", 0.8837, 0.3668, 0.698], ["Hf", 0.0612, 0.6242, 0.8605], ["Si", 0.8342, 0.8789, 0.9406], ["O", 0.3515, 0.2881, 0.6947], ["O", 0.3271, 0.6943, 0.6425], ["Si", 0.8389, 0.1474, 0.9271], ["Si", 0.4648, 0.3993, 0.7184], ["Hf", 0.6673, 0.0494, 0.7973], ["O", 0.3054, 0.9061, 0.7981], ["Si", 0.613, 0.2848, 0.7614], ["O", 0.731, 0.768, 0.8594], ["Hf", 0.6724, 0.5063, 0.6623], ["O", 0.9288, 0.5741, 0.8983], ["O", 0.0587, 0.9219, 0.7967], ["O", 0.785, 0.763, 0.8017], ["O", 0.6188, 0.5047, 0.704], ["O", 0.3895, 0.4668, 0.7384], ["O", 0.8471, 0.6699, 0.9664], ["O", 0.6918, 0.816, 0.963], ["O", 0.8031, 0.9841, 0.9197], ["O", 0.4795, 0.2974, 0.7455], ["O", 0.5942, 0.1252, 0.8271], ["Hf", 0.2137, 0.9593, 0.8739], ["O", 0.6842, 0.3687, 0.9656], ["O", 0.6649, 0.343, 0.6417], ["O", 0.0082, 0.4881, 0.7517], ["O", 0.3162, 0.1547, 0.6397], ["O", 0.4687, 0.9752, 0.6418], ["O", 0.222, 0.1098, 0.9099], ["O", 0.1665, 0.8435, 0.965], ["O", 0.7697, 0.9345, 0.7014], ["O", 0.3428, 0.483, 0.9097], ["O", 0.5914, 0.1259, 0.765], ["O", 0.64, 0.3029, 0.8741], ["O", 0.2822, 0.6712, 0.7652], ["O", 0.8587, 0.0461, 0.8193], ["Hf", 0.9947, 0.1982, 0.7876], ["Si", 0.9134, 0.789, 0.778], ["O", 0.6704, 0.8391, 0.64], ["O", 0.0863, 0.9848, 0.6966], ["O", 0.0202, 0.4928, 0.6423], ["O", 0.9932, 0.7876, 0.8604], ["O", 0.4297, 0.0364, 0.8952], ["Si", 0.582, 0.1889, 0.9004], ["Hf", 0.9949, 0.6854, 0.9365], ["Hf", 0.5573, 0.2884, 0.8343], ["O", 0.5028, 0.4664, 0.9631], ["O", 0.0147, 0.185, 0.6899], ["O", 0.2094, 0.936, 0.7487], ["O", 0.715, 0.1728, 0.9126], ["O", 0.9998, 0.0116, 0.641], ["Hf", 0.3213, 0.0181, 0.9374], ["O", 0.6604, 0.5169, 0.9157], ["O", 0.7482, 0.3972, 0.7418], ["O", 0.4728, 0.0006, 0.9625], ["Si", 0.5915, 0.4088, 0.9427], ["Si", 0.3203, 0.8363, 0.6552], ["Si", 0.8992, 0.4746, 0.7244], ["O", 0.1795, 0.8345, 0.6398], ["O", 0.5348, 0.8229, 0.8082], ["O", 0.8553, 0.514, 0.8404], ["O", 0.0114, 0.5365, 0.9628]]}, "definitions": "The barrier for holes is the channel's valence edge less the insulator's, and that for electrons is the insulator's conduction edge less the channel's. By our own rule, the glass's valence edge passes over one filled level for every 20 anions, which in oxides usually puts it 0.2 to 0.7 eV under the highest, and with nitrogen can put it further. Its conduction edge passes over up to as many empty levels that are spread over fewer than ten atoms.", "notes_on_the_results": {"known_limit": "Against 12 measured cases on GaN and SiC, ten of this method's conduction edges were within about 0.8 eV, as often high as low. MgO's was about 3 eV too low, and that of an oxide of Al and Ti 1.5 eV too high. So a change in the barrier for electrons between insulators was no better than predicting none. "}, "run_times": ["r²SCAN and HSE06 on the channel's crystal (8 atoms): 8 s on 16 vCPUs (Intel Xeon).", "melt, quench and vibrations of the glass with PET-MAD, 6 runs (105 atoms): 1,187 to 1,259 s each on 4 vCPUs (Intel Xeon).", "r²SCAN relaxation of the glass in the DFT code, 6 runs (105 atoms): 178 to 429 s each on 16 vCPUs (AMD EPYC, Intel Xeon).", "levels of the glass in the DFT code, once with HSE06 and twice with dielectric-dependent PBE0, 6 runs (105 atoms): 356 to 573 s each on 16 vCPUs (AMD EPYC, Intel Xeon).", "melt and quench of the insulator on the channel with PET-MAD, 10 runs (279 atoms): 762 to 1,718 s each on 16 vCPUs (AMD EPYC, Intel Xeon).", "r²SCAN relaxation of the stack in the DFT code, 10 runs (375 atoms): 194 to 425 s each on 16 vCPUs (AMD EPYC, Intel Xeon)."]}